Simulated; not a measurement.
{"formula": "TiMnGe", "space_group": "Pnma", "property": "electric field gradients and quadrupole couplings", "method": {"name": "r²SCAN", "program": "dft", "known_error": "In our tests on 74 crystals, none a known magnet or with a U, 83 quadrupole couplings lay typically 10% from the measured ones, but small ones can be far off, and in four salts with nearly degenerate d orbitals Fe's Mössbauer splittings were mostly 1.6 to 3 times too large."}, "notes": ["The gradients are for atoms at rest. Vzz is the tensor's principal value of largest size. A coupling is the size of eQVzz/h, for the isotope's tabulated quadrupole moment Q (Stone, IAEA, INDC(NDS)-0833, 2021).", "The gradients are those of the magnetic state, whose order, uneven filling of the orbitals or slight distortion can give a site a gradient or an asymmetry that the structure's symmetry forbids. Where it makes a site's atoms differ, the largest is given. An NQR line leaves out the hyperfine field of that order, which would split it.", "The remaining notes are on the crystal's structure and ground state.", "r²SCAN can give a metal moments that are too large, or that the real one lacks, and can choose the wrong order.", "r²SCAN's large moments on Mn made several metals' volumes over 5% too large in our tests."], "caution": "Some of these results are doubtful; see the notes after them.", "structure": {"cell": {"a": 6.311, "b": 3.754, "c": 7.657}, "sites": [["Ti", "4c", 0.0349, 0.25, 0.1787], ["Mn", "4c", 0.1439, 0.25, 0.5597], ["Ge", "4c", 0.2546, 0.25, 0.8689]], "relaxed_in": "r²SCAN", "starting_structure": "a calculated one from the Open Quantum Materials Database"}, "values": {"sites": {"Ti": {"Vzz_1e21_V_per_m2": -1.31, "asymmetry": 0.2, "isotope": "49Ti", "quadrupole_coupling_size_MHz": 7.8, "highest_NQR_line_MHz": 1.66}, "Mn": {"Vzz_1e21_V_per_m2": 1.86, "asymmetry": 0.61, "Vzz_axis": "towards a neighbouring Ge", "isotope": "55Mn", "quadrupole_coupling_size_MHz": 14.9, "highest_NQR_line_MHz": 4.2}, "Ge": {"Vzz_1e21_V_per_m2": -2.47, "asymmetry": 0.35, "isotope": "73Ge", "quadrupole_coupling_size_MHz": 11.7, "highest_NQR_line_MHz": 1.93}}}, "ground_state": {"method": "r²SCAN", "program": "dft", "energy_above_hull_meV_per_atom": 30, "magnetic_order": "antiferromagnetic"}, "notes_on_the_results": {"notes": ["By Löwdin's projections, Mn's d orbitals hold 5.69 electrons, and dxy + dx²−y² − (dxz + dyz)/2 − dz² is +0.10, with z along the axis of Vzz. These counts move charge from anions to cations, so they compare only between sites with like neighbours, and to about 0.03 electron. A positive imbalance makes Vzz more positive, but uneven p orbitals, which aren't counted, often outweigh it.", "At Ti and Ge, a coarser mesh of k-points may change the gradient by up to a quarter, or by 0.04 × 10²¹ V/m² where it is small.", "The remaining notes are on the crystal's structure and ground state.", "The crystal lies 30 meV per atom above another structure of this formula, one from the Materials Project in space group P-62m.", "Against the structure on which the magnetic orders were first compared, the lowest one's relaxation strains the crystal by up to 2.7% and shifts atoms by up to 0.07 Å."]}, "run_times": {"this_property": ["r²SCAN single point with electric field gradients, 2 runs (12 atoms, spin-polarised): 92 s (480 k-points) and 2.1 min (1,008 k-points) on 16 vCPUs (Intel Xeon).", "r²SCAN single point (12 atoms, 480 k-points, spin-polarised): 95 s on 16 vCPUs (Intel Xeon).", "Together these used 84 vCPU-minutes."]}}